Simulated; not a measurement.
{"formula": "Ce2Fe17C3", "space_group": "R-3m", "property": "Bader charges", "method": {"name": "r²SCAN, with Bader's analysis of the density", "program": "our DFT code", "known_error": "In our tests on over 100 crystals, our DFT code's and VASP's mean charges of an element differed by 0.01 e in the median, and by about 0.3 e at most, in perchlorates, where our DFT code's match a calculation with all the electrons."}, "notes": ["Sites are numbered by element in the order of the structure's list, and are given only where an element's atoms differ by 0.05 e or more.", "A Bader charge is not an oxidation state: in a salt it's usually smaller, and in an alloy it also counts how the atoms share the space.", "Our own script averages the atoms' charges, and gives any maximum of the density on a bond between two like atoms of a non-metal or metalloid to those atoms.", "Electrons between the atoms, as in an electride, count as an atom's unless the density has a maximum there.", "The remaining notes are on the crystal's structure and ground state.", "r²SCAN leaves the 4f electron of trivalent Ce at the Fermi level, which can make an insulator a metal. A partly filled 4f shell has several states in r²SCAN, and a calculation can end in one that is up to 0.1 eV per atom above the lowest. r²SCAN puts the magnetic metals Cr, Fe and Co too low in energy beside many of their compounds, so one that has been made can seem unstable, most of all where that element is among its competing phases.", "r²SCAN can give a metal moments that are too large, or that the real one lacks, and can choose the wrong order."], "values": {"mean_charges_e": {"Ce": 1.59, "Fe": 0.06, "C": -1.4}, "charges_of_unlike_sites_e": {"Fe1": 0.09, "Fe2": -0.08, "Fe3": 0.09, "Fe4": 0.09}, "mean_basin_volumes_Å3": {"Ce": 18.2, "Fe": 12.5, "C": 10.3}}, "structure": {"cell": {"a": 8.771, "c": 12.588}, "sites": [["Ce", "6c", 0, 0, 0.3438], ["Fe", "6c", 0, 0, 0.0957], ["Fe", "9d", 0.5, 0, 0.5], ["Fe", "18f", 0.2823, 0, 0], ["Fe", "18h", 0.162, 0.838, 0.1793], ["C", "9e", 0.5, 0, 0]], "relaxed_in": "r²SCAN", "starting_structure": "a calculated one from the Materials Project"}, "ground_state": {"method": "r²SCAN", "program": "our DFT code", "energy_above_hull_meV_per_atom": 60, "magnetic_order": "ferrimagnetic"}, "run_times": {"this_property": ["Our DFT code, r²SCAN single point with Bader charges (22 atoms, 400 k-points, spin-polarised): 99 s on 16 vCPUs (AMD EPYC)."]}}